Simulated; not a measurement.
{"formula": "CrMnGaC", "space_group": "P-3m1", "property": "altermagnetism and spin splitting", "method": {"name": "r²SCAN", "program": "dft", "known_error": "Its classing of a given order agreed with a second analysis for all 137 antiferromagnets in our tests, so it is as sure as the calculated order and structure."}, "notes": ["The remaining notes are on the crystal's structure and ground state.", "r²SCAN puts the magnetic metals Cr, Fe and Co too low in energy beside many of their compounds, so one that has been made can seem unstable, most of all where that element is among its competing phases.", "r²SCAN can give a metal moments that are too large, or that the real one lacks, and can choose the wrong order."], "caution": "The crystal's structure or ground state is in some doubt; see the notes after the results.", "structure": {"cell": {"a": 2.887, "c": 12.54}, "sites": [["Cr", "2d", "1/3", "2/3", 0.0868], ["Mn", "2d", "1/3", "2/3", 0.4119], ["Ga", "2d", "1/3", "2/3", 0.75], ["C", "1a", 0, 0, 0], ["C", "1b", 0, 0, 0.5]], "relaxed_in": "r²SCAN", "starting_structure": "a calculated one from the Open Quantum Materials Database"}, "values": {"is_altermagnet": false, "largest_spin_moment_within_a_sphere_μB": 2.37}, "ground_state": {"method": "r²SCAN", "program": "dft", "energy_above_hull_meV_per_atom": 20, "magnetic_order": "antiferromagnetic"}, "notes_on_the_results": {"notes": ["In the calculated order, spins are opposed in 2/3 of the Cr–Cr pairs at 2.74 Å and in 1/3 of the Mn–Mn pairs at 2.77 Å. The real crystal's pattern can be another.", "It isn't an altermagnet, since a translation takes one spin's atoms to the other's, which makes the two spins' bands the same at every k-point. None of the orders that were searched is one.", "The remaining notes are on the crystal's structure and ground state.", "In its magnetic order, a distortion strains the crystal by up to 0.7% and shifts atoms by up to 0.06 Å, which is averaged out in the structure that is given."]}}